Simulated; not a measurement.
{"formula": "AgFe2S3", "space_group": "P2_1/c", "property": "magnetic ground state among collinear orders", "method": {"name": "r²SCAN", "program": "dft", "known_error": "On insulators without a U in our tests, it told rightly whether a magnet has a net moment or is an antiferromagnet in 124 of 135, missed measured ordered moments by 0.4 μB on average, and gave an order to 9 of 22 that really have none. Its competing phases and elements may have used one too. Put on one zero, their energies agreed within 0.13 meV per atom in nine of ten, but about one magnetic run in fifty ended in another state."}, "notes": ["The moments are spins alone, and a site's is that within a sphere whose radius is about 0.4 of its atom's shortest bond.", "A label such as Fe1 counts that element's sites, in the structure's order.", "r²SCAN's large moments can open a gap in a chalcogenide or pnictide of Fe, Co or Ni that is really a metal, as FeSe is, though a real gap may also be over twice as wide."], "caution": "Some of these results are doubtful; see the notes after them.", "values": {"magnetic_order": "antiferromagnetic", "kind_of_order_is_decided_in_this_method": true, "net_moment_μB_per_formula_unit": 0.0, "site_moments_μB": {"Fe1": [3.2, -3.2], "Fe2": [3.24, -3.24], "S1": [0.05, -0.05], "S3": [0.06, -0.06]}, "list_of_orders": [{"order": "the ground state's order (spins opposed in none of the Fe1–Fe2 pairs at 2.74 Å, all of the Fe1–Fe1 pairs at 3.01 Å and all of the Fe1–Fe2 pairs at 3.86 Å)", "energy_meV_per_magnetic_atom": -356}, {"order": "spins opposed in 1/4 of the Fe1–Fe2 pairs at 2.74 Å, half of the Fe1–Fe1 pairs at 3.01 Å and 3/4 of the Fe1–Fe2 pairs at 3.86 Å", "energy_meV_per_magnetic_atom": -267}, {"order": "spins opposed in none of the Fe1–Fe2 pairs at 2.74 Å, all of the Fe1–Fe1 pairs at 3.01 Å and none of the Fe1–Fe2 pairs at 3.86 Å", "energy_meV_per_magnetic_atom": -259}, {"order": "spins opposed in all of the Fe1–Fe2 pairs at 2.74 Å, none of the Fe1–Fe1 pairs at 3.01 Å and all of the Fe1–Fe2 pairs at 3.86 Å", "energy_meV_per_magnetic_atom": -212}, {"order": "parallel spins", "energy_meV_per_magnetic_atom": 0}]}, "structure": {"cell": {"a": 6.657, "b": 6.54, "c": 13.226, "beta": 120.6}, "sites": [["Ag", "4e", 0.1616, 0.114, 0.3299], ["Fe", "4e", 0.1771, 0.6233, 0.5045], ["Fe", "4e", 0.5037, 0.6286, 0.3326], ["S", "4e", 0.1543, 0.2275, 0.0047], ["S", "4e", 0.206, 0.7336, 0.3521], ["S", "4e", 0.4963, 0.7213, 0.6768]], "relaxed_in": "r²SCAN", "starting_structure": "a measured one from the Crystallography Open Database"}, "ground_state": {"method": "r²SCAN", "program": "dft", "energy_above_hull_meV_per_atom": 0}, "notes_on_the_results": {"notes": ["By their coarse meshes of k-points, the list's energies can be several meV off.", "Spins are parallel out to 2.68 Å, and opposed in all of the Fe1–Fe1 pairs at 2.81 Å and in all of the Fe1–Fe2 pairs at 3.86 Å. The spins form alternating (1 0 −2) layers, 1.9 to 3.9 Å apart.", "This is the lowest state found from 54 collinear starts. The list's distances and energies, per Fe, are from rougher runs with fewer k-points, on the structure relaxed from parallel spins. With the two compared states relaxed and with the full k-points, this state lies 406 meV per Fe below parallel spins. The list leaves out further states, from −258 up. In the list, the states at −212 and 0 are metals."]}}